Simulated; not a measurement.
{"formula": "Ag2HgSnBr6", "space_group": "R3", "property": "Mössbauer parameters", "of": {"nucleus": "119Sn"}, "method": {"name": "r²SCAN+rVV10", "program": "dft", "known_error": "In our tests its isomer shifts missed 27 measured ones by 0.12 mm/s on average, and its splittings were typically a quarter off, and too large for tin(II)."}, "notes": ["The parameters are for atoms at rest. Velocities are for the γ ray of 23.87 keV. The splitting has the sign of eQVzz, for the excited level's tabulated quadrupole moment Q of −132 mb (Stone, IAEA, INDC(NDS)-0833, 2021).", "The isomer shift is against CaSnO₃ or SnO₂, from the density at the nucleus by a straight line that is fitted to the measured shifts of 27 sites. How well it ranks similar crystals hasn't been tested.", "Spin–orbit coupling is left out, which can move the gradients at and beside Hg and Sn. In our tests it moved some heavy elements' by next to nothing, and Bi's in Bi₂Se₃ by over half.", "The remaining notes are on the crystal's structure and ground state.", "r²SCAN+rVV10 puts Cu's and Ag's filled d levels too high, so such a compound's gap is typically 1 to 2 eV too narrow, and can close."], "structure": {"cell": {"a": 7.136, "c": 19.735}, "sites": [["Ag", "3a", 0, 0, 0], ["Ag", "3a", 0, 0, 0.4969], ["Hg", "3a", 0, 0, 0.6895], ["Sn", "3a", 0, 0, 0.1886], ["Br", "9b", 0.0027, 0.3268, 0.0899], ["Br", "9b", 0.0113, 0.6958, 0.5943]], "relaxed_in": "r²SCAN+rVV10", "starting_structure": "a calculated one from the Alexandria database"}, "values": {"sites": {"Sn": {"isomer_shift_mm_per_s": 4.15, "quadrupole_splitting_mm_per_s": -0.11, "Vzz_1e21_V_per_m2": 1.33, "asymmetry": 0, "Vzz_axis": "along c"}}}, "ground_state": {"method": "r²SCAN+rVV10", "program": "dft", "energy_above_hull_meV_per_atom": 46, "magnetic_order": "none"}, "notes_on_the_results": {"notes": ["By Löwdin's projections, Sn's valence shell holds 1.95 s and 1.46 p electrons, of which the p orbital along the axis of Vzz holds 0.48 electrons, and the two across it 0.49 each on average. These counts move charge from anions to cations, so they compare only between sites with like neighbours, and to about 0.03 electron. In our tests an imbalance of under 0.2 electron followed the gradient poorly. In a few test crystals an s electron was worth about +3.6 mm/s of shift, and a p electron −0.4."]}, "run_times": {"this_property": ["r²SCAN+rVV10 single point with electric field gradients (10 atoms, 162 k-points): 50 s on 4 vCPUs (Intel Xeon).", "r²SCAN+rVV10 single point (10 atoms, 162 k-points): 1.7 min on 4 vCPUs (Intel Xeon).", "Together these used 10 vCPU-minutes."]}}